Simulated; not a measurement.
{"formula": "EuPdCd", "space_group": "Pnma", "property": "surface energy and work function", "of": {"face": "(1 0 0)", "termination": "Eu, with Cd at 0.77 Å beneath it as cut"}, "method": {"name": "r²SCAN on a slab", "program": "dft", "known_error": "In our r²SCAN tests on four faces of Fe and Ni, work functions were 0.25 to 1.0 eV too low, and Fe's mean surface energy matched measurement; other magnets' are untested."}, "notes": ["The slab was started in the crystal's magnetic order, and no other was tried at the face.", "The surface stress is rough: in our test on one face of a metal, it went from 0.8 to 1.9 N/m with the mesh and the thickness.", "The moments are sizes, for each element's outermost atoms, however deep those lie. Each is within a sphere whose radius is about 0.4 of its atom's shortest bond, so a change in that bond at the face changes the value by that alone.", "The slab is bare and stoichiometric. A learned potential (PET-OMat) chose its cut and starting positions, from which r²SCAN relaxed it. A reconstruction may have been missed, and no other thickness was tried.", "The remaining notes are on the crystal's structure and ground state.", "r²SCAN puts Eu's filled 4f levels too high, which narrows the gap of a compound of divalent Eu or closes it, and its volume can be 5% too small.", "r²SCAN can choose the wrong magnetic order in a metal."], "caution": "The crystal's structure or ground state is in some doubt; see the notes after the results.", "values": {"surface_energy_J_per_m2": 0.92, "work_function_eV": 2.52, "tensile_surface_stress_averaged_over_directions_N_per_m": 0.9, "outer_atoms_move_out_from_slab_middle_A": {"Eu": -0.14}, "moment_within_spheres_of_topmost_atoms_μB": {"Eu": 6.92}, "their_moment_within_spheres_in_the_crystal_μB": {"Eu": 6.81}}, "structure": {"cell": {"a": 7.41, "b": 4.372, "c": 8.645}, "sites": [["Eu", "4c", 0.0361, 0.25, 0.181], ["Pd", "4c", 0.2609, 0.25, 0.8725], ["Cd", "4c", 0.1402, 0.25, 0.5619]], "relaxed_in": "r²SCAN", "starting_structure": "a measured one from the Crystallography Open Database", "slab": {"atoms": 24, "thickness_A": 14.8, "surface_cell": {"a": 4.37, "b": 8.64, "gamma": 90.0}}}, "ground_state": {"method": "r²SCAN", "program": "dft", "energy_above_hull_meV_per_atom": 0, "magnetic_order": "ferromagnetic"}, "notes_on_the_results": {"notes": ["The cut breaks 15.9 Eu–Cd (3.38 to 3.61 Å), 10.6 Eu–Pd (3.14 Å), 5.3 Cd–Cd (3.20 Å), 5.3 Eu–Eu (3.85 Å) and 5.3 Pd–Cd (2.87 Å) bonds per nm², for the two new faces together.", "The remaining notes are on the crystal's structure and ground state.", "Learned potentials relaxed some other structures of this formula and put them higher, and DFT didn't calculate them, so one may still be lower."]}, "run_times": {"this_property": ["The learned potential PET-OMat, first guess at the structure, which DFT may not use (12 atoms): 7 s on 4 vCPUs (Intel Xeon).", "The learned potential PET-OMat, screening and relaxations of candidate slabs, 3 runs (at most 96 atoms): from 27 s (1 face) to 2.3 min (13 faces) on 16 vCPUs (Intel Xeon), summing to 3.3 min.", "r²SCAN relaxation in a fixed cell, 4 runs (spin-polarised, cell with vacuum, 4 steps): from 63 s (24 atoms, 45 k-points) to 7.2 min (48 atoms, 20 k-points) on 16 vCPUs, summing to 13 min.", "r²SCAN single point, 7 runs (spin-polarised): from 77 s (12 atoms, 819 k-points) to 5.1 min (48 atoms, 35 k-points, cell with vacuum) on 16 vCPUs (Intel Xeon), summing to 20 min.", "Together these used 9.6 vCPU-hours.", "These runs were for 4 cuts of its faces together."]}}